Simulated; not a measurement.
{"property": "formation energy and charge levels of a defect in a 2D semiconductor or insulator", "host": "monolayer InSe (GaSe type)", "formula": "InSe", "defect": "Al on a site of In beside O on a site of Se", "symbol": "Al_In–O_Se", "series": ["Atoms on a site of In, beside O on a site of Se, in monolayer InSe, with what is put in changing", "Monolayers with Al on the site of a cation beside O on the site of an anion, with the host changing"], "method": "Plane-wave PAW DFT in our DFT code, on a free-standing monolayer that repeats only in its plane, with no symmetry and no vibrations. r²SCAN+rVV10 made 71 rough relaxations in a cell of 36 sites at one k-point, from different sites, remade bonds, random moves and net spins, and from the lowest neutral shapes among 120 relaxations in a learned potential. The search had no starts from the learned potential PET-MAD. In 3,051 other cases its starts gave a neutral form over 0.1 eV (4% of a typical gap) below the other first starts' in 1.0%, and such a form of another defect in 2.4%. That test covered only neutral states. r²SCAN+rVV10 relaxed the lowest few at each charge in the main cell of 144 sites at Γ, and HSE06, which has no dispersion here, relaxed the lowest few of those, and each charge's shape at the next. r²SCAN+rVV10 also tried HSE06's lowest. rev-vdW-DF2 relaxed only r²SCAN+rVV10's lowest, or failing that HSE06's. Each of these three functionals has its own lattice, which is held. Forces were brought under 0.025 eV/Å. The charges from −2 to +2 were tried. The screened hybrid is a single point on HSE06's structure. It is r²SCAN with a share of exact exchange that follows the sheet's calculated screening, from 14% at short range to 100% at long range. Spin–orbit coupling is only in the values that name it, which are single points with any moment along the normal. Each listed charge's lowest state in the main cell was tested by our DFT code's search for lower electronic states. A charged cell is corrected to a lone defect by our own form of the dielectric-slab correction (after Komsa and others, Phys. Rev. X 4, 031044), with r²SCAN+rVV10's static polarisabilities and the far atoms' potentials. The large cell has 256 sites.", "lab_check_and_known_error": "This kind missed its lab check for levels, sites and ionisation energies, and passed it for the type of doping. The levels were measured by tunnelling in Mo and W dichalcogenides on substrates, while these sheets are free, and are themselves uncertain by 0.1 to 0.35 eV. With spin–orbit shifts added, HSE06's one-electron levels missed 21 measured depths by 0.30 eV on average (14% of the gap, against a mark of 10%), mostly by being shallower, and ordered 87% of clearly different pairs rightly. Its charge transition levels missed 12 by 0.29 eV (15%), the screened hybrid's by 0.27 (14%), and both ordered only 55% rightly. HSE06 had the measured type of doping in 24 of 26 cases, and the site, shape or spin in 10 of 14, some of them measured on thicker crystals, and two hosts' ionisation energies missed by 3% on average. Before doubtful measurements were set aside those were 25 of 29, 10 of 15 and, for three hosts, 6%. No formation energy was checked against a measurement. In r²SCAN+rVV10, and mostly in Mo and W dichalcogenides, a cell about twice as large moved formation energies and levels by 0.02 eV on average (under 1% of the mean energy or gap), though a shallow carrier's can move by 0.2. In that functional VASP repeated 49 formation energies to 0.02 eV on average (0.7% of their mean size), and 99 levels to under 0.01 eV (0.3% of the gap). In 59 cases from across this kind, a search with three times the starts found an HSE06 state that was over 0.1 eV lower (4% of a typical gap) at 10 of 195 charges, by up to 0.85 eV, though at none in a Mo or W dichalcogenide.", "definitions": "A defect counts as named while its guests stay near their sites and no other atom leaves its own by most of a bond. Other defects of the same atoms, such as swaps, weren't searched in full. Charge transition levels are thermodynamic, between the lowest shapes and spins found at each charge, and include the weakly screened energy of charging a sheet in vacuum. Of the band gaps, only the screened hybrid's and G₀W₀'s have that energy too, so a level just beyond another method's edge (a negative depth) can be inside a free sheet's gap. The screened hybrid's depths can be a few tenths of an eV too large, as its gap is mostly wider than G₀W₀'s and lacks spin–orbit coupling. A substrate or a dielectric would narrow the gap, and make donors and acceptors shallower. A carrier spreads over the cell if its mean weight on the outer half of the atoms is over 60% of that on all. A charge that is only such a carrier isn't counted, and a method that doesn't hold a charge has no value for its levels. A defect that is positive at mid-gap acts as a donor, and one that is negative as an acceptor, while a neutral one may still be a deep trap. There two charges are given where a level lies within 0.1 eV, and a neutral defect's spread carrier counts as given up. The screening length is 2π times the in-plane polarisability. One-electron levels are Kohn–Sham eigenvalues above that method's valence band, aligned by the far atoms with no charge correction. They're among the ten bands on either side of the last filled one, less those that spread over the cell. Without spin or spin–orbit coupling each holds two electrons. HSE06's solid reservoirs have r²SCAN+rVV10's cells, which are scaled to its own minimum unless they hold layers, chains or molecules. In a limit that is rich in one of the host's elements, the monolayer sets the other's, and no further compound is considered. A method in which the monolayer is unstable against its elements has no such limits. Heights count from the bent sheet, and nearest atoms are in Å from the defect's middle, with z along the normal. Moments are Hirshfeld's. A small v is a vacancy.", "notes": ["At the charge -1, HSE06 didn't hold a further electron at the defect.", "In the screened hybrid the charge +2 isn't listed as stable, since it's the lowest only at Fermi levels where the perfect sheet itself traps carriers, or within 0.05 eV of those."], "host_values": {"lattice_constants_Å": {"HSE06": [4.039], "r²SCAN+rVV10": [4.007], "rev-vdW-DF2": [4.049]}, "bonds_in_HSE06_Å": {"In–Se": [2.65], "In–In": [2.8]}, "band_gap_eV": {"HSE06": 2.27, "screened hybrid": 3.18, "r²SCAN+rVV10": 2.07, "rev-vdW-DF2": 1.46, "r²SCAN+rVV10 with spin–orbit coupling": 2.05, "G₀W₀ from r²SCAN, on HSE06's structure": 3.02}, "valence_band_from_the_vacuum_eV": {"HSE06": -6.43, "screened hybrid": -6.95, "r²SCAN+rVV10": -6.27, "rev-vdW-DF2": -6.16, "r²SCAN+rVV10 with spin–orbit coupling": -6.24}, "static_screening_length_in_r²SCAN+rVV10_Å": 40.1, "carriers_trapped_by_the_perfect_sheet": {"about": "In the same cells and methods, the sheet with no defect was searched for a pair of holes or of electrons that traps itself, from joined atoms and broken bonds, and in HSE06 for a single carrier, from a few distortions. A positive depth means that they are lower trapped than in the band, and a negative one that the state is metastable. No barrier to trapping was calculated, and none of this was checked against a measurement.", "states": [{"carriers": "a hole", "structure_in_HSE06": "No bond is made or broken. The largest moment is 0.09 μB, on Se.", "transition": "(+1/0)", "above_the_valence_band_eV": {"HSE06": -0.24, "screened hybrid": 0.2}}, {"carriers": "two holes", "structure_in_HSE06": "One In lies 1.09 Å outwards from a site of In, with 3 Se at 2.52 Å. One In lies 1.09 Å outwards from a site of In, with 3 Se at 2.52 Å. Those two sites are 2.80 Å apart, one above the other.", "transition": "(+2/0)", "above_the_valence_band_eV": {"HSE06": -0.41, "screened hybrid": -0.05, "r²SCAN+rVV10": -0.74}}]}, "formation_energy_eV_per_formula_unit": {"HSE06": -1.29, "r²SCAN+rVV10": -1.2, "rev-vdW-DF2": -0.89}}, "formation_energy_when_neutral_eV": {"from fcc Al, O₂ gas, solid In (I4/mmm) and solid Se (P3_121)": {"HSE06": -1.66, "r²SCAN+rVV10": -2.02, "rev-vdW-DF2": -2.26, "r²SCAN+rVV10 in the large cell": -2.03}, "on the two limits": "They are lower bounds, since a guest's own compounds with the host's elements may form first, which can raise them by several eV.", "In-rich, with Al from fcc Al and O from O₂ gas": {"HSE06": -2.95, "r²SCAN+rVV10": -3.22, "rev-vdW-DF2": -3.15}, "Se-rich, with Al from fcc Al and O from O₂ gas": {"HSE06": -2.95, "r²SCAN+rVV10": -3.22, "rev-vdW-DF2": -3.15}}, "energy_to_part_it_into_its_two_neutral_defects_eV": {"HSE06": 0.54, "r²SCAN+rVV10": 0.55, "rev-vdW-DF2": 0.56}, "charge_with_the_Fermi_level_at_mid_gap": {"HSE06": "0", "screened hybrid": "0", "r²SCAN+rVV10": "0", "rev-vdW-DF2": "0"}, "charges_stable_within_the_gap": {"HSE06": [0], "screened hybrid": [1, 0]}, "charge_transition_levels": [{"transition": "(+2/+1)", "from_the_vacuum_eV": {"HSE06": -6.69, "screened hybrid": -6.89, "r²SCAN+rVV10": -6.96, "rev-vdW-DF2": -6.93, "r²SCAN+rVV10 with spin–orbit coupling": -6.96, "r²SCAN+rVV10 in the large cell": -6.97}, "above_the_valence_band_eV": {"HSE06": -0.25, "screened hybrid": 0.05, "r²SCAN+rVV10": -0.69, "rev-vdW-DF2": -0.77, "r²SCAN+rVV10 with spin–orbit coupling": -0.72, "r²SCAN+rVV10 in the large cell": -0.7}, "below_the_conduction_band_eV": {"HSE06": 2.52, "screened hybrid": 3.13, "r²SCAN+rVV10": 2.76, "rev-vdW-DF2": 2.23, "r²SCAN+rVV10 with spin–orbit coupling": 2.76, "r²SCAN+rVV10 in the large cell": 2.77}, "notes_on_the_results": {"caution": ["In HSE06 and the screened hybrid the perfect sheet's own level for trapped holes is deeper than this one or within 0.2 eV of it, so in this step the defect holds them little better, if at all."]}}, {"transition": "(+1/0)", "from_the_vacuum_eV": {"HSE06": -6.48, "screened hybrid": -6.52, "r²SCAN+rVV10": -6.47, "rev-vdW-DF2": -6.4, "r²SCAN+rVV10 with spin–orbit coupling": -6.46, "r²SCAN+rVV10 in the large cell": -6.48}, "above_the_valence_band_eV": {"HSE06": -0.04, "screened hybrid": 0.42, "r²SCAN+rVV10": -0.2, "rev-vdW-DF2": -0.24, "r²SCAN+rVV10 with spin–orbit coupling": -0.22, "r²SCAN+rVV10 in the large cell": -0.21}, "below_the_conduction_band_eV": {"HSE06": 2.31, "screened hybrid": 2.76, "r²SCAN+rVV10": 2.27, "rev-vdW-DF2": 1.7, "r²SCAN+rVV10 with spin–orbit coupling": 2.27, "r²SCAN+rVV10 in the large cell": 2.28}}, {"transition": "(0/-2)", "from_the_vacuum_eV": {"HSE06": -3.59, "screened hybrid": -3.62, "r²SCAN+rVV10": -3.63, "r²SCAN+rVV10 with spin–orbit coupling": -3.62, "r²SCAN+rVV10 in the large cell": -3.6}, "above_the_valence_band_eV": {"HSE06": 2.85, "screened hybrid": 3.32, "r²SCAN+rVV10": 2.64, "r²SCAN+rVV10 with spin–orbit coupling": 2.62, "r²SCAN+rVV10 in the large cell": 2.67}, "below_the_conduction_band_eV": {"HSE06": -0.58, "screened hybrid": -0.14, "r²SCAN+rVV10": -0.57, "r²SCAN+rVV10 with spin–orbit coupling": -0.57, "r²SCAN+rVV10 in the large cell": -0.6}}], "agreement_of_the_methods": "HSE06, r²SCAN+rVV10 and rev-vdW-DF2 agree on the sign of the formation energy from the elements, and span 0.60 eV, or 27% of the largest. HSE06, screened hybrid, r²SCAN+rVV10 and rev-vdW-DF2 agree on its charge at mid-gap. From the vacuum, the 4 functionals' (+2/+1) levels span 0.27 eV, or 12% of HSE06's gap. From the vacuum, the 4 functionals' (+1/0) levels span 0.12 eV, or 5% of HSE06's gap. From the vacuum, the 3 functionals' (0/-2) levels span 0.04 eV, or 2% of HSE06's gap.", "states": [{"charge": 2, "method": "HSE06", "net_spin_μB": 0, "structure": "One Al lies 0.87 Å outwards and 0.40 Å sideways from a site of In, with 1 O at 1.72 Å and 2 Se at 2.35 Å. From it, that site's other neighbours are 1 In at 4.73 Å. One O lies 0.72 Å inwards and 0.25 Å sideways from a site of Se, with 1 Al at 1.72 Å and 2 In at 2.29 Å. The two sites are 2.64 Å apart. The sheet bends by 0.3 Å across the cell. The Al and the O are 1.71 Å apart.", "Bader_charges_e": ["Al +2.29", "O -1.53"], "one_electron_levels_in_the_gap_eV": {"HSE06": ["1.91: empty, 46% on Se, 44% on In, 6% on Al, 5% on O", "2.08: empty, 49% on Se, 42% on In, 6% on Al"], "r²SCAN+rVV10 with spin–orbit coupling": ["1.52 (×2): empty", "1.68 (×2): empty"]}, "charge_correction_eV": 2.75, "nearest_atoms": ["Al 0.00 -0.84 2.02", "O 0.00 0.84 1.71", "In -1.86 2.10 1.22", "In 1.86 2.10 1.22", "Se 1.89 -2.19 2.39", "Se -1.89 -2.19 2.39", "Se -1.93 4.40 2.53", "Se 1.93 4.40 2.53", "Se 3.91 1.11 2.56", "Se -3.91 1.11 2.56", "In 1.95 -4.73 1.32", "In -1.95 -4.73 1.32", "In 0.00 -1.25 -2.69", "In 4.10 -1.15 1.27"]}, {"charge": 1, "method": "HSE06", "net_spin_μB": 1, "structure": "One Al lies 0.21 Å outwards and 0.38 Å sideways from a site of In, with 1 O at 1.74 Å, 2 Se at 2.41 Å and 1 In at 3.05 Å. One O lies 0.91 Å inwards and 0.22 Å sideways from a site of Se, with 1 Al at 1.74 Å and 2 In at 2.26 Å. The two sites are 2.65 Å apart. The sheet bends by 0.1 Å across the cell. The Al and the O are 1.74 Å apart.", "largest_moments_μB": ["In 0.27", "Al 0.16", "Se 0.10", "Se 0.10", "Se 0.09", "Se 0.09", "Se 0.09"], "Bader_charges_e": ["Al +2.08", "O -1.51"], "one_electron_levels_in_the_gap_eV": {"HSE06": ["0.80: down, empty, 48% on Se, 33% on In, 15% on Al"], "r²SCAN+rVV10 with spin–orbit coupling": ["0.28: empty"]}, "charge_correction_eV": 0.68, "nearest_atoms": ["Al 0.00 -0.87 1.47", "O 0.00 0.87 1.60", "Se 1.85 -2.18 2.29", "Se -1.85 -2.18 2.29", "In -1.86 2.09 1.20", "In 1.86 2.09 1.20", "In 0.00 -1.21 -1.56", "Se -1.93 4.39 2.54", "Se 1.93 4.39 2.54", "Se 3.90 1.09 2.56", "Se -3.90 1.09 2.56", "In 1.96 -4.72 1.31", "In -1.96 -4.72 1.31", "In -2.01 2.23 -1.59", "In 2.01 2.23 -1.59", "In 4.10 -1.17 1.26", "In -4.10 -1.18 1.26"]}, {"charge": 0, "method": "HSE06", "net_spin_μB": 0, "structure": "One Al lies 0.06 Å outwards and 0.36 Å sideways from a site of In, with 1 O at 1.78 Å, 2 Se at 2.48 Å and 1 In at 2.72 Å. One O lies 0.84 Å inwards and 0.22 Å sideways from a site of Se, with 1 Al at 1.78 Å and 2 In at 2.22 Å. The two sites are 2.64 Å apart. The Al and the O are 1.77 Å apart.", "Bader_charges_e": ["Al +2.13", "O -1.49"], "one_electron_levels_in_the_gap_eV": {"HSE06": ["0.01: filled, 66% on Se, 34% on In", "0.06: filled, 64% on Se, 30% on In"], "r²SCAN+rVV10 with spin–orbit coupling": ["0.07 (×2): filled"]}, "nearest_atoms": ["Al 0.00 -0.87 1.34", "O 0.00 0.87 1.68", "In -1.82 2.06 1.19", "In 1.82 2.06 1.19", "Se 1.82 -2.16 2.42", "Se -1.82 -2.16 2.42", "In 0.00 -1.19 -1.36", "Se -1.93 4.39 2.53", "Se 1.93 4.39 2.53", "Se 3.89 1.09 2.54", "Se -3.89 1.09 2.54", "In 1.95 -4.62 1.32", "In -1.95 -4.62 1.32", "In 4.01 -1.22 1.27", "In -4.01 -1.22 1.27", "In -1.95 2.20 -1.61", "In 1.95 2.20 -1.61"]}, {"charge": -2, "method": "HSE06", "net_spin_μB": 0, "structure": "One Al lies 0.09 Å outwards from a site of In, with 1 O at 1.71 Å, 2 Se at 2.46 Å and 1 In at 2.73 Å. One O lies 0.74 Å inwards and 0.65 Å sideways from a site of Se, with 1 Al at 1.71 Å and 2 In at 2.27 Å. The two sites are 2.64 Å apart. Of the host's atoms, these have drawn together: In–In from 4.04 to 2.94 Å. The Al and the O are 1.72 Å apart.", "Bader_charges_e": ["Al +2.15", "O -1.52"], "one_electron_levels_in_the_gap_eV": {"HSE06": ["0.18: filled, 65% on Se, 33% on In", "0.25 (×2): filled, 59% on Se, 32% on In", "1.77: filled, 53% on In, 39% on Se, 7% on O"], "r²SCAN+rVV10 with spin–orbit coupling": ["0.16 (×2): filled", "0.23 (×2): filled", "0.28 (×2): filled", "1.71 (×2): filled"]}, "charge_correction_eV": 2.68, "nearest_atoms": ["Al 0.00 -0.83 1.43", "O 0.00 0.83 1.88", "In -1.47 2.51 1.45", "In 1.47 2.50 1.45", "Se -1.89 -2.00 2.49", "Se 1.89 -2.00 2.49", "In 0.00 -0.89 -1.30", "Se -3.79 1.48 2.59", "Se 3.78 1.48 2.59", "In -3.93 -0.79 1.30", "In 3.93 -0.79 1.30", "In -1.98 -4.34 1.28", "In 1.98 -4.34 1.28", "Se 2.01 4.99 2.74", "Se -2.02 4.99 2.74"]}], "run_times": ["r²SCAN+rVV10 single point in our DFT code (36 atoms): 12 s on 4 vCPUs (AMD EPYC).", "r²SCAN+rVV10 rough relaxations of the search, up to eight in turn, in our DFT code, 16 runs (36 atoms): 35 to 952 s each on 4 vCPUs (AMD EPYC 9755).", "relaxations with a learned potential, and not DFT (36 atoms): 8 s on one shared H100.", "r²SCAN+rVV10 single point in our DFT code, 5 runs (144 atoms): 93 to 296 s each on 16 vCPUs (AMD EPYC, AMD EPYC 9755).", "r²SCAN+rVV10 relaxation in our DFT code, 4 runs (144 atoms): 345 to 535 s each on 16 vCPUs (AMD EPYC 9755).", "r²SCAN+rVV10 relaxation in our DFT code, in which at least one calculation stopped for want of memory, 3 runs (144 atoms): 263 to 588 s each on 16 vCPUs (AMD EPYC 9755).", "r²SCAN+rVV10 relaxation in our DFT code, 7 runs (144 to 256 atoms): 24 to 43 s each on one H100.", "HSE06 single point in our DFT code (144 atoms): 19 s on one H100.", "HSE06 relaxation in our DFT code, 13 runs (144 atoms): 22 to 84 s each on one H100.", "HSE06 search for a lower electronic state in our DFT code, 4 runs (144 atoms): 69 to 90 s each on one H100.", "r²SCAN+rVV10 search for a lower electronic state in our DFT code, in which at least one calculation stopped for want of memory, 4 runs (144 atoms): 204 to 491 s each on 16 vCPUs (AMD EPYC 9755, Intel Xeon 6975P-C).", "r²SCAN+rVV10 search for a lower electronic state in our DFT code, 4 runs (144 atoms): 20 to 24 s each on one H100.", "screened hybrid single point in our DFT code (144 atoms): 60 s on one H200.", "screened hybrid single point with a search for a lower electronic state in our DFT code, 4 runs (144 atoms): 93 to 228 s each on one H100.", "rev-vdW-DF2 single point in our DFT code (144 atoms): 96 s on 16 vCPUs (AMD EPYC).", "rev-vdW-DF2 relaxation with a search for a lower electronic state in our DFT code, 4 runs (144 atoms): 339 to 1,531 s each on 16 vCPUs (AMD EPYC 9755).", "r²SCAN+rVV10 spin–orbit single point in our DFT code (144 atoms): 19 s on one H200.", "r²SCAN+rVV10 spin–orbit single point with a search for a lower electronic state in our DFT code, 4 runs (144 atoms): 20 to 70 s each on one H100.", "r²SCAN+rVV10 single point in our DFT code, 2 runs (144 to 256 atoms): 19 to 21 s each on one H100.", "r²SCAN+rVV10 single point in our DFT code, in which at least one calculation stopped for want of memory (144 atoms): 184 s on 16 vCPUs (Intel Xeon 6975P-C)."]}